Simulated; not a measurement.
{"formula": "Sc2PdCu2", "space_group": "I4/mmm", "property": "relaxed structure and formation energy", "method": {"name": "r²SCAN", "program": "dft", "known_error": "On alloys and other crystals with few anions or none in our tests, it missed measured formation enthalpies by 0.05 eV per atom and volumes by 1.5% on average. Its competing phases and elements may have used any of our builds. Put on one zero, their energies agreed within 0.13 meV per atom in nine of ten, but about one magnetic run in fifty ended in another state."}, "notes": ["A learned potential took the relaxation's first steps, and DFT finished it. No distortion of lower symmetry was looked for, except any that an order of spins or orbitals brings, so the crystal may be unstable against one.", "The hull is built from a list of measured and predicted phases of these elements, in the same method. Most of those were relaxed by a learned potential and then loosely by DFT, which in a few left the potential's cell as it was.", "In our tests the cohesive energies of 22 transition metals missed by 0.4 eV per atom on average, and a compound carries its elements' errors in proportion.", "The states at the Fermi level are averaged over about 0.1 eV.", "The formation energy is relative to hcp Sc (ferromagnetic in r²SCAN, unlike the real metal; the moments lower that metal by about 40 meV per Sc atom), fcc Pd (ferromagnetic in r²SCAN, unlike the real metal; the moments lower that metal by about 10 meV per Pd atom) and fcc Cu.", "Our list of phases has no other structure of this formula, so none was compared."], "values": {"formation_energy_eV_per_atom": -0.498, "energy_above_hull_meV_per_atom": 12, "cohesive_energy_eV_per_atom": 4.49, "band_gap_eV": 0.0, "states_at_fermi_level_per_eV_per_atom": 0.4, "unenhanced_sommerfeld_coefficient_mJ_per_K2_per_mol_of_atoms": 0.95, "density_g_per_cm3": 6.68, "volume_Å3_per_atom": 16.08, "magnetic_order": "none", "dimensions_of_bonding": 3, "is_polar": false, "nearest_neighbours_Å": {"Cu–Cu": 2.63, "Sc–Cu": 2.67, "Sc–Pd": 2.84}, "neighbours": {"Sc": "5 Cu (1 at 2.67 and 4 at 2.76 Å), 4 Pd at 2.84 Å and 5 Sc (1 at 3.21 and 4 at 3.31 Å)", "Pd": "8 Sc at 2.84 Å, 2 Cu at 3.08 Å and 4 Pd at 3.31 Å", "Cu": "4 Cu at 2.63 Å, 5 Sc (1 at 2.67 and 4 at 2.76 Å) and 1 Pd at 3.08 Å"}, "lowest_mixture_of_other_formulas": [{"formula": "ScCu2", "space_group": "I4/mmm", "share_of_atoms": 0.6, "formation_energy_eV_per_atom": -0.245, "structure_is_from": "the Materials Project"}, {"formula": "ScPd", "space_group": "Pm-3m", "share_of_atoms": 0.4, "formation_energy_eV_per_atom": -0.908, "structure_is_from": "the Materials Project"}], "energy_above_that_mixture_meV_per_atom": 12}, "structure": {"cell": {"a": 3.306, "c": 14.713}, "sites": [["Sc", "4e", 0, 0, 0.3908], ["Pd", "2a", 0, 0, 0], ["Cu", "4e", 0, 0, 0.2092]], "relaxed_in": "r²SCAN", "before_relaxation": {"source": "a calculated one from the Alexandria database", "space_group": "I4/mmm", "cell": {"a": 3.336, "c": 14.811}, "sites": [["Sc", "4e", 0, 0, 0.391], ["Pd", "2a", 0, 0, 0], ["Cu", "4e", 0, 0, 0.2086]]}}, "notes_on_the_results": {"notes": ["No lower state came from starting with parallel spins."]}, "run_times": {"relaxation_and_ground_state": ["The learned potential PET-MAD, first guess at the structure, which DFT may not use (5 atoms): 21 s on 4 vCPUs (AMD EPYC).", "r²SCAN single point, 5 runs (5 atoms): from 4 s (512 k-points, light settings) to 16 s (512 k-points, spin-polarised, light settings) on 4 vCPUs, summing to 49 s.", "r²SCAN relaxation, 2 runs (5 atoms): 14 s (512 k-points, 5 steps) and 18 s (1,125 k-points, 4 steps) on 4 vCPUs (Intel Xeon 6975P-C).", "r²SCAN single point with band energies (5 atoms, 576 k-points, bands at 255 k-points): 8 s on 4 vCPUs (Intel Xeon 6975P-C).", "Together these used 7.3 vCPU-minutes."]}}